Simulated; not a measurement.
{"formula": "Mg4Al3", "space_group": "C2/m", "property": "electric field gradients and quadrupole couplings", "method": {"name": "r²SCAN", "program": "dft", "known_error": "In our tests on 74 crystals, 83 quadrupole couplings of various elements lay typically 10% from the measured ones, and within 25% four times in five, though small ones can be far off."}, "notes": ["The gradients are for atoms at rest. Vzz is the tensor's principal value of largest size. A coupling is the size of eQVzz/h, for the isotope's tabulated quadrupole moment Q (Stone, IAEA, INDC(NDS)-0833, 2021). A site's number counts its element's sites in the structure's order."], "caution": "Some of these results are doubtful; see the notes after them.", "values": {"sites": {"Mg1": {"Vzz_1e21_V_per_m2": -0.03}, "Mg2": {"Vzz_1e21_V_per_m2": -0.18, "asymmetry": 0.17, "isotope": "25Mg", "quadrupole_coupling_size_MHz": 0.848, "highest_NQR_line_MHz": 0.253}, "Al1": {"Vzz_1e21_V_per_m2": 1.04, "asymmetry": 0.04, "Vzz_axis": "at 50° to its shortest bond (to Mg)", "isotope": "27Al", "quadrupole_coupling_size_MHz": 3.68, "highest_NQR_line_MHz": 1.1}, "Al2": {"Vzz_1e21_V_per_m2": 0.81, "asymmetry": 0.22, "Vzz_axis": "at 89° to its shortest bond (to Mg)", "isotope": "27Al", "quadrupole_coupling_size_MHz": 2.88, "highest_NQR_line_MHz": 0.854}}}, "structure": {"cell": {"a": 9.519, "b": 4.266, "c": 6.776, "beta": 97.91}, "sites": [["Mg", "4i", 0.2893, 0, 0.8507], ["Mg", "4i", 0.4278, 0, 0.29], ["Al", "2a", 0, 0, 0], ["Al", "4i", 0.1435, 0, 0.4274]], "relaxed_in": "r²SCAN", "starting_structure": "a calculated one from the Alexandria database"}, "ground_state": {"method": "r²SCAN", "program": "dft", "energy_above_hull_meV_per_atom": 49, "magnetic_order": "none"}, "notes_on_the_results": {"notes": ["By Löwdin's projections, Al1's p orbital along the axis of Vzz holds 0.87 electrons, and the two across it 1.14 each on average; Al2's p orbital along the axis of Vzz holds 0.85 electrons, and the two across it 1.00 each on average. These counts move charge from anions to cations, so they compare only between sites with like neighbours, and to about 0.03 electron. In our tests such counts followed large changes of a gradient, but not always those of about 10%.", "At Mg1 and Mg2, a coarser mesh of k-points may change the gradient by up to a quarter, or by 0.04 × 10²¹ V/m² where it is small.", "At Mg1 the asymmetry comes out as 0.71, and 25Mg's coupling and highest NQR line as 0.131 and 0.036 MHz. Only Vzz is given as a value, and it shows only that the gradient is near zero, since in a metal so small a one may be mostly the k-mesh's noise.", "The remaining notes are on the crystal's structure and ground state.", "Another structure of this formula, one from Alexandria in space group P6/mmm, lies 10 meV per atom below the crystal."]}, "run_times": {"this_property": ["r²SCAN single point with electric field gradients, 2 runs (7 atoms): 15 s (1,470 k-points) and 20 s (2,904 k-points) on 16 vCPUs (Intel Xeon).", "r²SCAN single point (7 atoms, 750 k-points): 12 s on 16 vCPUs (Intel Xeon).", "Together these used 13 vCPU-minutes."]}}